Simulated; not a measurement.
{"formula": "AgGe3Te4", "space_group": "Pm", "property": "orbital make-up of the electronic states", "method": {"name": "r²SCAN+rVV10, with Löwdin's projections of the states", "program": "our DFT code", "known_error": "In our tests on 61 crystals, our DFT code and VASP agreed within 0.05 eV on a centre and 1 point on a share nine times in ten, but another choice of orbitals often changes a share by 10 to 60% of itself, and typically moves a centre by 0.1 eV, or by 0.3 for an early metal's d and 0.7 for a metal's p."}, "notes": ["Our DFT code projects the states on free atoms' orbitals, made orthogonal by Löwdin's method, and our own script averages over energy, so counts and shares are approximate.", "A shell's centre is the mean energy of the middle 80% of its filled states, over all its element's atoms, and its marks are the means around their 10% and 90% points. Its count includes its share of the bonds, so a formally empty shell has one too.", "Energies are from the Fermi level, and states are counted down to −12 eV, or −17 for Ge 4s, Ge 4p, Te 5s and Te 5p. A shell may have gaps between its marks, so its centre is a mean and needn't be a level. Weight in a distant band can pull a mark far out, and the centre too.", "Densities of states are of both spins, and are converged to about 5%, except beside narrow peaks and in dips. Those at the Fermi level are averaged over about 0.1 eV, so beside a steep edge they take in its tail.", "The rest of the states lies in shells that aren't named, such as most elements' outer s, or in no orbital, as between the atoms. Most metals' empty p shells aren't projected on, so their neighbours' counts and shares take in part of that weight.", "These states are calculated without spin–orbit coupling, which would split Te 5p."], "values": {"filled_shells": {"Ag 4d": {"electrons_per_atom": 9.8, "centre_eV": -4.36, "lower_mark_eV": -5.0, "upper_mark_eV": -3.0}, "Ge 4s": {"electrons_per_atom": 1.8, "centre_eV": -7.55, "lower_mark_eV": -11.6, "upper_mark_eV": -1.5}, "Ge 4p": {"electrons_per_atom": 2.3, "centre_eV": null, "lower_mark_eV": null, "upper_mark_eV": -1.1}, "Te 5s": {"electrons_per_atom": 1.8, "centre_eV": -11.34, "lower_mark_eV": -12.8, "upper_mark_eV": -6.2}, "Te 5p": {"electrons_per_atom": 4.2, "centre_eV": -2.98, "lower_mark_eV": -6.7, "upper_mark_eV": -0.7}}, "states_at_the_fermi_level_per_eV_per_atom": 0.34, "mean_states_per_eV_per_atom_in_ranges_from_the_fermi_level": {"−1.5 to 0 eV": 0.51, "−0.3 to 0 eV": 0.38, "0 to 0.3 eV": 0.35, "0 to 1.5 eV": 0.24}, "shares_at_the_fermi_level_percent": {"Te 5p": 61, "Ge 4s": 17, "Ge 4p": 12, "Ag 4d": 4, "Te 5s": 2, "the rest": 4}, "states_at_the_fermi_level_per_eV_per_atom_of_its_element": {"Ag 4d": 0.12, "Ge 4s": 0.16, "Ge 4p": 0.11, "Te 5s": 0.012, "Te 5p": 0.42}}, "structure": {"cell": {"a": 7.179, "b": 4.126, "c": 7.361, "beta": 109.29}, "sites": [["Ag", "1a", 0, 0, 0], ["Ge", "1a", 0.4995, 0, 0.5043], ["Ge", "1b", 0.4918, 0.5, 0.9737], ["Ge", "1b", 0.9924, 0.5, 0.4795], ["Te", "1a", 0.2541, 0, 0.7629], ["Te", "1a", 0.7525, 0, 0.2663], ["Te", "1b", 0.2475, 0.5, 0.264], ["Te", "1b", 0.7465, 0.5, 0.7606]], "relaxed_in": "r²SCAN+rVV10", "starting_structure": "a calculated one from the Alexandria database"}, "ground_state": {"method": "r²SCAN+rVV10", "program": "our DFT code", "energy_above_hull_meV_per_atom": 27, "magnetic_order": "none"}, "notes_on_the_results": {"notes": ["Part of Ge 4p lies far down, among the s bands, which pull its lower mark down to −10.9 eV, and can pull its centre too, which comes out at −3.93 eV, so neither is given as a value.", "Within 1.5 eV of the Fermi level the density of states, per eV and atom and averaged over about 0.1 eV, is highest (0.61) at +1.35 eV. Within 1.5 eV of the Fermi level it is lowest (0.002) at +0.60 eV."]}, "run_times": {"this_property": ["Our DFT code, r²SCAN+rVV10 single point with density of states (8 atoms, 270 k-points, 1,600-point k-mesh for the density of states): 77 s on 16 vCPUs (AMD EPYC)."]}}